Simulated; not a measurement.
{"formula": "LaCo3Ge2", "space_group": "P6_3/mmc", "property": "altermagnetism and spin splitting", "method": {"name": "r²SCAN", "program": "dft", "known_error": "Its classing of a given order agreed with a second analysis for all 137 antiferromagnets in our tests, and r²SCAN overstated the largest splitting by 40% in the one metal that we set against photoemission (Yang et al., arXiv:2405.12575)."}, "notes": ["The remaining notes are on the crystal's structure and ground state.", "r²SCAN puts the magnetic metals Cr, Fe and Co too low in energy beside many of their compounds, so one that has been made can seem unstable, most of all where that element is among its competing phases.", "r²SCAN can give a metal moments that are too large, or that the real one lacks, and can choose the wrong order."], "caution": "The crystal's structure or ground state is in some doubt; see the notes after the results.", "values": {"is_altermagnet": true, "largest_spin_moment_within_a_sphere_μB": 2.09, "wave_type": "g", "mean_splitting_in_the_top_1_eV_of_filled_states_eV": 0.039, "mean_splitting_in_the_bottom_1_eV_of_empty_states_eV": 0.021, "largest_splitting_in_those_filled_states_eV": 0.441, "largest_spin_polarisation_of_a_current_percent": 0, "is_clearly_below_other_sorts_of_order": false, "best_other_order_less_best_altermagnet_meV_per_magnetic_atom": -0.8}, "structure": {"cell": {"a": 4.039, "c": 14.107}, "sites": [["La", "2b", 0, 0, 0.25], ["Co", "2a", 0, 0, 0], ["Co", "4f", "1/3", "2/3", 0.0603], ["Ge", "4f", "1/3", "2/3", 0.6074]], "relaxed_in": "r²SCAN", "starting_structure": "a calculated one from the Alexandria database"}, "ground_state": {"method": "r²SCAN", "program": "dft", "energy_above_hull_meV_per_atom": 65, "magnetic_order": "antiferromagnetic", "kind_of_order_is_decided_in_this_method": false}, "notes_on_the_results": {"notes": ["In the calculated order, spins are parallel out to 4.96 Å, and opposed in all of the Co2–Co2 pairs at 5.35 Å and in none of the Co1–Co2 pairs at 6.23 Å. An element's sites are numbered as they come in the structure. The real crystal's pattern can be another.", "It is an altermagnet, of g-wave type. No translation or inversion takes one spin's atoms to the other's, but a sixfold screw rotation does. So the two spins' bands are split, with a sign that changes across four surfaces through Γ. Of the orders that were searched, the best that isn't an altermagnet lies within 4 meV per Co of it, which is too close to rank. An order that alternates from cell to cell is no altermagnet. For each of the 3 distinct ways to double the cell, the one that is most like this order was also run, with no atom moved from this order's own relaxed structure. The lowest of those, which alternates across the (001) planes, lies within 4 meV per Co of it, which is too close to rank. The energy that is given for the best other order counts the lowest of the doubled cells too.", "The splittings leave out spin–orbit coupling, and are between each band and the same band of the other spin at its k-point. A mean splitting is over a mesh of 1,009 k-points that is skewed to keep off the planes where symmetry allows no splitting. The largest splitting found in the top 1 eV of the filled states is 0.44 eV, between −0.75 and −0.31 eV from the Fermi level, at a point near k = (0.4, 0.02, 0.3). Bands are paired in order of energy, which understates a splitting where they cross. By its symmetry, a current is unpolarised in every direction. Here k is in the reciprocal axes of the conventional cell.", "The remaining notes are on the crystal's structure and ground state.", "The magnetic order is undecided, since the lowest states are too close to rank with confidence."]}, "run_times": {"this_property": ["r²SCAN single point with band energies (12 atoms, 576 k-points, bands at 504 k-points, spin-polarised): 64 s on 16 vCPUs (Intel Xeon).", "r²SCAN single point, 4 runs (spin-polarised): from 21 s (12 atoms, 400 k-points) to 57 s (24 atoms, 200 k-points) on 16 vCPUs, summing to 2.9 min.", "Together these used 63 vCPU-minutes."]}}